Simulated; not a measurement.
{"formula": "KTlFeCl5", "space_group": "C2/c", "property": "refractive index and optical absorption", "method": {"name": "r²SCAN+U+rVV10 by independent particles, moved to HSE06's gap, without excitons, local fields, phonons or spin–orbit coupling", "program": "dft", "known_error": "We have no test on magnets, and in our tests on 54 other crystals with direct gaps over 1.2 eV, it missed the refractive index measured below the gap by 3% on average."}, "notes": ["In a magnet one shift for all transitions is crude, and those within an ion's own shell, which colour many such crystals, are missing. Local fields would lower the index and the absorption most for light polarised perpendicular to its layers. In our tests on four layered semiconductors, that index less the one within the layers was 0.2 to 0.6 too high, so a large birefringence may be half the real one, and a small one many times too small or of the wrong sign. If p, d or f levels of Tl form a band edge, spin–orbit coupling mixes them, which can brighten a weak or forbidden transition, though not one that parity forbids.", "The onsets share the error of HSE06's gap. In our tests on 44 magnetic insulators of 3d metals, HSE06 missed the measured gap, mostly an edge of absorption, by 0.7 eV on average, and was usually too wide.", "Coordinates of k are in the reciprocal axes of the conventional cell.", "The remaining notes are on the crystal's structure and ground state.", "In our tests on five chlorides and bromides, the gap in r²SCAN with a U was up to 1.5 eV too narrow.", "r²SCAN+U+rVV10 can choose the wrong magnetic order, or give one to a crystal that really has none."], "caution": "The crystal's structure or ground state is in some doubt; see the notes after the results.", "structure": {"cell": {"a": 10.199, "b": 14.592, "c": 8.953, "beta": 135.47}, "sites": [["K", "4a", 0, 0, 0], ["Tl", "4e", 0, 0.3356, 0.25], ["Fe", "4e", 0, 0.648, 0.25], ["Cl", "4e", 0, 0.1416, 0.25], ["Cl", "8f", 0.1437, 0.2686, 0.6993], ["Cl", "8f", 0.1995, 0.4483, 1.0209]], "relaxed_in": "r²SCAN+U+rVV10 (U = 2.5 eV on Fe)", "starting_structure": "a calculated one from the Alexandria database"}, "values": {"refractive_index_at_long_wavelengths": 1.85, "electronic_permittivity": 3.4, "refractive_index_at_589_nm": 1.94, "refractive_index_at_589_nm_by_polarisation": {"at 61° from c": 1.88, "at 15° from a": 1.94, "along b": 2.0}, "birefringence_at_long_wavelengths": 0.078, "birefringence_at_589_nm": 0.119, "abbe_number": null, "onset_of_direct_absorption_at_1_per_μm_eV": 2.75, "onset_above_band_gap_eV": 0.02, "onset_of_direct_absorption_at_10_per_μm_eV": 2.94, "direct_absorption_at_589_nm_per_μm": 0, "efficiency_of_an_ideal_solar_cell_0.5_μm_thick_by_direct_absorption_percent": 7.7}, "ground_state": {"method": "r²SCAN+U+rVV10", "program": "dft", "energy_above_hull_meV_per_atom": 65, "magnetic_order": "antiferromagnetic"}, "notes_on_the_results": {"notes": ["Every transition is moved up by 0.71 eV, which makes the least direct gap 2.75 eV, as in HSE06. That is also its band gap, to within 0.02 eV.", "The transition across r²SCAN+U+rVV10's least direct gap, at a point near k = (0.34, 0, 0.23), is weak: its Kane energy 2|p|²/m is 0.06 eV, as a mean over polarisations. That is summed over the 2 transitions within about 0.03 eV of the lowest. The first transition at that point whose mean Kane energy is 1 eV or more lies 2.68 eV higher.", "The polarisations' onsets lie close together: their spread, from where one reaches 1 per μm to where all do, is 0.06 eV.", "Up to 10 eV, the mean ε₂, smoothed by 0.1 eV, has peaks of 1.5 at 3.1 eV, 2.0 at 4.1 eV, 2.6 at 6.0 eV and 4.1 at 7.1 eV.", "The mean index rises by 0.1222 from 656 to 486 nm, for an Abbe number of 7.7, which doesn't count, since the crystal absorbs at or near those wavelengths.", "Sunlight (AM1.5G) offers 3.7 mA/cm² above the band gap of 2.73 eV, of which a film 500 nm thick on a mirror, with no reflection at its front, absorbs 3.4. With only the radiative loss of a perfect absorber with that gap, a film's efficiency would be 7.7%.", "The remaining notes are on the crystal's structure and ground state.", "The crystal's relaxation moved far from the starting structure."]}, "run_times": {"this_property": ["HSE06 single point with band energies (16 atoms, 16 k-points, bands at 4 k-points, spin-polarised): 37 s on 16 vCPUs (AMD EPYC).", "r²SCAN+U+rVV10 single point with independent-particle optics (16 atoms, 90 k-points, 166 bands, k·p interpolation between the k-points, spin-polarised): 3.2 min on 16 vCPUs (Intel Xeon).", "r²SCAN+U+rVV10 single point with independent-particle optics (16 atoms, 90 k-points, 1 k-point for the optics, 40 empty bands, spin-polarised): 2.7 min on 16 vCPUs (Intel Xeon).", "Together these used 1.7 vCPU-hours."]}}